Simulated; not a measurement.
{"formula": "Rb3Sb2Br9", "space_group": "P-3m1", "property": "relaxed structure and ground state", "method": {"name": "B3LYP", "program": "dft", "in_general": "The crystal is relaxed with density functional theory in a plane-wave PAW code, using B3LYP, a hybrid functional that was fitted to molecules, with a fifth of exact exchange, with spin. DFT starts from a learned potential's guess (PET-MAD or PET-OMat) where that lies near the starting structure, and from the starting structure too where the guess goes far. A few collinear magnetic orders are tried wherever a moment survives, and the relaxation keeps the starting symmetry unless such an order lowers it. All this is at 0 K, for perfectly ordered crystals, without zero-point energy, spin–orbit coupling, a Hubbard U or long-range dispersion forces. Here r²SCAN relaxes each crystal first and searches its magnetic orders. B3LYP then relaxes it again on a coarser k-mesh, and its energy is corrected to the usual mesh by the change that r²SCAN shows between the two. In HSE06, where we tested it, that leaves an error of about 2 meV per atom in an insulator, and up to 20 in a metal. Where both functionals give a crystal no moments and a gap of over 0.15 eV, and r²SCAN shows that the coarser mesh displaces its structure, that is corrected in the same way."}, "values": {"volume_Å3_per_atom": 41.3, "density_g_per_cm3": 3.5, "band_gap_eV": 3.11, "least_direct_gap_eV": 3.11, "magnetic_order": "none"}, "structure": {"cell": {"a": 8.187, "c": 9.96}, "sites": [["Rb", "1a", 0, 0, 0], ["Rb", "2d", "1/3", "2/3", 0.3144], ["Sb", "2d", "1/3", "2/3", 0.8098], ["Br", "3e", 0.5, 0, 0], ["Br", "6i", 0.1747, 0.8253, 0.6639]], "relaxed_in": "B3LYP", "starting_structure": "a calculated one from the Materials Project", "before_relaxation": {"space_group": "P-3m1", "cell": {"a": 7.853, "c": 9.705}, "sites": [["Rb", "1a", 0, 0, 0], ["Rb", "2d", "1/3", "2/3", 0.3326], ["Sb", "2d", "1/3", "2/3", 0.8093], ["Br", "3e", 0.5, 0, 0], ["Br", "6i", 0.1687, 0.8313, 0.6597]]}}, "notes_on_the_results": {"notes": ["Relaxed Rb₃Sb₂Br₉: space group P-3m1, 14 atoms in the primitive cell, 41.30 Å³ per atom, 3.50 g/cm³", "Neighbours: Rb1 has 12 Br (6 at 4.09 and 6 at 4.16 Å) [RbBr₁₂ cuboctahedron]. Rb2 has 12 Br (3 at 3.92, 6 at 4.10 and 3 at 4.14 Å) [RbBr₁₂ cuboctahedron]. Sb has 6 Br (3 at 2.68 and 3 at 3.03 Å). Br1 has 2 Sb at 3.03 Å (180° apart) and 4 Rb (2 at 3.92 and 2 at 4.09 Å). Br2 has 1 Sb at 2.68 Å and 4 Rb (2 at 4.10, 1 at 4.14 and 1 at 4.16 Å).", "Elemental Sb couldn't be calculated in B3LYP, so there is no formation energy.", "Magnetism: no moments.", "r²SCAN had relaxed the crystal to 37.16 Å³ per atom.", "Band gap (B3LYP): 3.11 eV, direct, at Γ. On this structure r²SCAN's gap is 2.30 eV, and direct."]}, "run_times": {"this_calculation": ["r²SCAN single point, 3 runs (14 atoms): from 11 s (18 k-points) to 45 s (18 k-points, spin-polarised) on 4 vCPUs (Intel Xeon), summing to 76 s.", "r²SCAN relaxation (14 atoms, 18 k-points, 6 steps): 40 s on 4 vCPUs (Intel Xeon).", "r²SCAN relaxation (14 atoms, 100 k-points, 2 steps): 6 s on 16 vCPUs (AMD EPYC).", "B3LYP relaxation (14 atoms, 18 k-points, 9 steps): 3.8 min on 16 vCPUs (Intel Xeon).", "r²SCAN single point with band energies (14 atoms, 18 k-points, bands at 50 k-points): 7 s on 16 vCPUs (AMD EPYC).", "r²SCAN single point with band energies (14 atoms, 18 k-points, bands at 24 k-points): 18 s on 4 vCPUs (Intel Xeon).", "B3LYP single point with band energies (14 atoms, 18 k-points, bands at 2 k-points): 20 s on 16 vCPUs (AMD EPYC).", "Together these used 78 vCPU-minutes."]}}